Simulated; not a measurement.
{"formula": "Cu(NO3)2·6H2O", "space_group": "P-1", "property": "magnetic ground state among collinear orders", "method": {"name": "r²SCAN+rVV10", "program": "dft", "known_error": "On insulators without a U in our tests, it told rightly whether a magnet has a net moment or is an antiferromagnet in 124 of 135, missed measured ordered moments by 0.4 μB on average, and gave an order to 9 of 22 that really have none. Its competing phases and elements may have used any of our builds. Put on one zero, their energies agreed within 0.13 meV per atom in nine of ten, but about one magnetic run in fifty ended in another state."}, "notes": ["The moments are spins alone, and a site's is that within a sphere whose radius is about 0.4 of its atom's shortest bond.", "A label such as O7 counts that element's sites, in the structure's order.", "Without a U, the gap in r²SCAN+rVV10 of a compound with moments on an open d shell can be several times too narrow."], "caution": "Some of these results are doubtful; see the notes after them.", "values": {"magnetic_order": "antiferromagnetic", "kind_of_order_is_decided_in_this_method": false, "net_moment_μB_per_formula_unit": 0.0, "site_moments_μB": {"Cu": [0.75, -0.75], "O7": [0.03, -0.03]}, "list_of_orders": [{"order": "spins opposed in none of the Cu–Cu pairs at 4.95 Å, none at 5.74 Å, none at 7.09 Å and all at 7.11 Å", "energy_meV_per_magnetic_atom": -0.3}, {"order": "spins opposed in none of the Cu–Cu pairs at 4.95 Å, none at 5.74 Å, all at 7.09 Å and all at 7.11 Å", "energy_meV_per_magnetic_atom": -0.3}, {"order": "the ground state's order (spins opposed in all of the Cu–Cu pairs at 4.95 Å, none at 5.74 Å, all at 7.09 Å and all at 7.11 Å)", "energy_meV_per_magnetic_atom": -0.2}, {"order": "spins opposed in all of the Cu–Cu pairs at 4.95 Å, none at 5.74 Å, none at 7.09 Å and all at 7.11 Å", "energy_meV_per_magnetic_atom": -0.2}, {"order": "parallel spins", "energy_meV_per_magnetic_atom": 0}]}, "structure": {"cell": {"a": 5.736, "b": 7.517, "c": 10.951, "alpha": 106.63, "beta": 94.93, "gamma": 98.7}, "sites": [["N", "2i", 0.0587, 0.2613, 0.3873], ["N", "2i", 0.2702, 0.0507, 0.1267], ["H", "2i", 0.1117, 0.7089, 0.3959], ["H", "2i", 0.1136, 0.153, 0.8839], ["H", "2i", 0.1192, 0.8793, 0.3422], ["H", "2i", 0.1686, 0.6012, 0.186], ["H", "2i", 0.2157, 0.3969, 0.1247], ["H", "2i", 0.2654, 0.5594, 0.9825], ["H", "2i", 0.3101, 0.6012, 0.643], ["H", "2i", 0.3183, 0.0168, 0.6286], ["H", "2i", 0.3619, 0.6865, 0.897], ["H", "2i", 0.3543, 0.1567, 0.5485], ["H", "2i", 0.3639, 0.0839, 0.8708], ["H", "2i", 0.4351, 0.4538, 0.3622], ["Cu", "2i", 0.3501, 0.3541, 0.7684], ["O", "2i", 0.0519, 0.7462, 0.3236], ["O", "2i", 0.1614, 0.7856, 0.6095], ["O", "2i", 0.1351, 0.4199, 0.3787], ["O", "2i", 0.1276, 0.1592, 0.1243], ["O", "2i", 0.1968, 0.8831, 0.1205], ["O", "2i", 0.1967, 0.1488, 0.3929], ["O", "2i", 0.2605, 0.5673, 0.8932], ["O", "2i", 0.2841, 0.1936, 0.8799], ["O", "2i", 0.2683, 0.5296, 0.13], ["O", "2i", 0.3976, 0.499, 0.6433], ["O", "2i", 0.415, 0.1365, 0.6288], ["O", "2i", 0.5077, 0.8921, 0.8635]], "relaxed_in": "r²SCAN+rVV10", "starting_structure": "a calculated one from the Materials Project"}, "ground_state": {"method": "r²SCAN+rVV10", "program": "dft", "energy_above_hull_meV_per_atom": 0}, "notes_on_the_results": {"notes": ["By their coarse meshes of k-points, the list's energies can be several meV off.", "The lowest orders that were compared lie within 1 meV per magnetic atom of each other, so in this method the crystal would order only below about 10 K, if at all, unless other pairs of spins couple more strongly.", "The magnetic order is undecided, since the lowest states are too close to rank with confidence. One of them has a net moment of 1.0 μB per formula unit, and the values are for another. Spins are opposed in all of the Cu–Cu pairs at 4.95 Å and in none at 5.74 Å. The spins form alternating (001) layers, 4.8 to 5.6 Å apart.", "This is the lowest state found from 17 collinear starts. The list's distances and energies, per Cu, are from rougher runs with fewer k-points, on the structure relaxed from parallel spins. With the full k-points, and relaxed only where that promised a gain, this state lies 0.2 meV per Cu below parallel spins. Relaxing this order promised next to no gain, so its structure is the one to which the parallel start relaxed. The list leaves out further states, from −0.2 up."]}}